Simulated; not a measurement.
{"formula": "LiAuIn2Te4", "space_group": "I-42m", "property": "spin–orbit splittings at the band edges", "method": {"name": "r²SCAN with spin–orbit coupling", "program": "dft", "known_error": "In our tests on 11 semiconductors with no atom heavier than tellurium, r²SCAN's split-off energies were typically 5% under the measured ones (in Carrier and Wei, arXiv:cond-mat/0403409), while its gaps are usually too narrow, and its spin splittings have had only one test against measurement (Sakano et al., arXiv:1205.3005)."}, "notes": ["The bands, and so the gap, were made self-consistent with spin–orbit coupling, with no atom moved.", "Coordinates of k are in the reciprocal axes of the conventional cell.", "The remaining notes are on the crystal's structure and ground state.", "Without spin–orbit coupling, a narrow gap in r²SCAN+rVV10 of a compound of Sb, Te, Hg or Tl can be too wide as well as too narrow.", "With spin–orbit coupling a gap in r²SCAN+rVV10 is usually too narrow, so it needn't be nearer the real one than the gap without."], "caution": "Some of these results are doubtful; see the notes after them.", "values": {"r²SCAN_gap_without_the_coupling_eV": 0.64, "r²SCAN_gap_with_the_coupling_eV": 0.45, "valence_top_at": "near k = (0.01, 0.01, 0)", "conduction_bottom_at": "near k = (0.01, 0.01, 0)", "valence_split_off_energy_eV": 0.53, "valence_spin_splitting_meV": 7, "valence_spin_splitting_coefficient_α_eV_Å": 0.51, "conduction_spin_splitting_meV": 11, "conduction_spin_splitting_coefficient_α_eV_Å": 0.75}, "structure": {"cell": {"a": 6.331, "c": 12.949}, "sites": [["Li", "2a", 0, 0, 0], ["Au", "2b", 0, 0, 0.5], ["In", "4d", 0, 0.5, 0.25], ["Te", "8i", 0.2476, 0.2476, 0.1186]], "relaxed_in": "r²SCAN+rVV10", "starting_structure": "a calculated one from the Alexandria database"}, "ground_state": {"method": "r²SCAN+rVV10", "program": "dft", "energy_above_hull_meV_per_atom": 33, "magnetic_order": "none"}, "notes_on_the_results": {"notes": ["r²SCAN's gap with the coupling, 0.45 eV, is well under HSE06's with spin–orbit coupling, 0.76, which can make the spin splittings many times too large.", "Without the coupling, the valence edge at Γ has three levels within 107 meV. With it, the second pair of levels there lies 57 meV lower than the first, and the third 565 meV lower. That fits one threefold level which the crystal field has split, with a split-off energy of 529 meV, though the levels' orbitals weren't examined.", "Without the coupling, the conduction edge isn't a threefold level that lies clear of the other bands, so it gets no split-off energy.", "Spins at the valence edge: the band's two branches lie 7.3 meV apart. The edge lies 0.007 Å⁻¹ from Γ, where time reversal makes them meet, and 2.1 meV higher than the band there. Near Γ they part by 2αk, with a linear coefficient α of 0.51 eV Å across [0 0 1] and next to nothing along it. The two branches carry next to no spin.", "Spins at the conduction edge: the band's two branches lie 11 meV apart. The edge lies 0.007 Å⁻¹ from Γ, where time reversal makes them meet, and 3.0 meV lower than the band there. Near Γ they part by 2αk, with a linear coefficient α of 0.75 eV Å across [0 0 1] and next to nothing along it. The spins turn the opposite way to k as k goes round the point, in Dresselhaus's pattern. Their component along any one axis makes up at most 50% of their squared length, with each direction of k weighted by its splitting squared. Rashba's pattern makes up 0% of the spins' squared length, with the same weights."]}, "run_times": {"this_property": ["r²SCAN single point, 2 runs (8 atoms): 13 s (32 k-points) and 18 s (147 k-points) on 4 vCPUs (Intel Xeon).", "r²SCAN single point with band energies, 4 runs (8 atoms, 5×5×5 k-mesh): from 18 s (bands at 10 k-points) to 32 s (bands at 61 k-points) on 4 vCPUs (Intel Xeon), summing to 89 s.", "r²SCAN+SOC single point with band energies (8 atoms, 75 k-points, with a search for the band edges over many further k-points): 34 s on 16 vCPUs (Intel Xeon).", "Together these used 17 vCPU-minutes."]}}